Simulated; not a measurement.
{"property": "core-level binding energies and their shifts (XPS)", "surface": "β-Si₃N₄(0001) with 6.0 OH and 6.0 NH per nm²", "species": "Hf(NEtMe)4 (tetrakis(ethylmethylamido)hafnium), after a reaction on the surface. It has become C12H33HfN4 (with H from the slab, bonded to the surface's O). Within the slab 1 O–H bond opened.", "structure_from": "r²SCAN+rVV10 in our DFT code relaxed it, after a search with a learned potential. That search was for the whole adsorbate and met this product on the way, so other products may lie lower, and the barrier to it wasn't calculated. In that functional it lies at -2.03 eV from the clean slab and the free adsorbate.", "series": ["Core levels of the products of the adsorption of compounds of Hf on β-Si₃N₄(0001) with 6.0 OH and 6.0 NH per nm², changing the ligands", "Core levels of the products of the adsorption of Hf(NEtMe)4 on β-Si₃N₄(0001), changing how the surface is ended"], "slab": "The slab was cut from the bulk crystal, with five atomic planes. Its lowest layers are held at the bulk's places, and their cut bonds are capped with H. Its top was annealed with the learned potential PET-MAD-S 1.6, and r²SCAN+rVV10 then chose among several forms. Here its cell has 45 Si, 64 N, 68 H, 9 O, Hf and 12 C in all, on 1.50 nm², which makes 0.67 of the added species per nm². The crystal's own narrow channels run straight through the slab, to its held back. Its lowest empty level lies at its back. The clean face is metastable, as a rearranged form of a slab of 150 atoms lies about 5.2 eV lower in r²SCAN+rVV10.", "definition": "A binding energy is the energy that takes one electron out of that atom's core shell, with the other electrons relaxed and the nuclei held, as in the main line of an X-ray photoelectron spectrum (XPS). It counts from the clean face's vacuum level, with the substrate's own lines held where they are on the clean face, as spectra are aligned in practice. A measured spectrum counts from the sample's Fermi level, and so lies several eV lower, so it's the distances between the lines here, the substrate's included, that compare with one. A shift is this line less the other, so that a positive one is a higher binding energy. Its initial-state part is the change in the depth of the shell's Kohn–Sham level without a hole, and its final-state part is the rest, which is negative where the hole is better screened. Satellites, multiplets and vibrations are left out.", "method": "Plane-wave PAW DFT in VASP 6.6.1, in r²SCAN, HSE06 and PBEsol, all on that one structure, with a cutoff of 450 eV, real-space projectors, Gaussian smearing of 0.05 eV, the Γ point, and the Coulomb kernel cut off across the vacuum. The PAW files are Si_GW, N_GW, H, O, Hf_sv_GW and C. Each energy is the difference of two self-consistent total energies, with and without the hole (ΔSCF). The hole is spherical and has no spin, and the rest of the core is frozen. The runs have no spin. The electron leaves the slab. Our own classical correction turns the thin slab, with a hole in every cell, into a thick solid with one hole. It treats the hole as a charge in a layered dielectric (after Komsa and Pasquarello, Phys. Rev. Lett. 110, 095505, 2013), whose permittivity is the slab's own answer to a field in r²SCAN. With a hole the bands' fillings are held, with few or no empty bands, so VASP's warnings of too few bands and of their order are expected. The energy is minimised until a step gains under 3 meV, or for at most 16 steps (twice, if those still gain over 30), in PBEsol from the ground state's orbitals, and then in each other functional from the last one's. That aims at the state which grows out of the ground state, though where the hole pulls an empty level down, electrons can drift into it. Charges are Bader's, from critic2, and count the hole's own. They're only a rough guide to a shift, since a hole makes its atom's basin swell, and the border between two atoms of one element moves easily. So a species' gain of Bader electrons overstates what the hole draws from the slab, most of all where its atom is bonded to the surface. A bond here is a distance within about 0.4 Å of the sum of two covalent radii.", "scale": "The calculation gives only differences, so each functional is made to match one measured line of each element, which no shift depends on: Hf 4f7/2 at 14.2 eV from the Fermi level in hafnium (as given by the X-Ray Data Booklet), with HSE06 made to match r²SCAN on HfCl4 gas instead; N 1s at 405.52 eV in NH3 gas (as given by Jana and Herbert, 2023); C 1s at 290.84 eV in CH4 gas (as given by Wang and Chong, 2025); O 1s at 539.9 eV in H2O gas (as given by Ozaki et al., 2016); Si 2p3/2 at 107.1 eV in SiH4 gas (our estimate from the 107.3 eV that Ozaki et al., 2016 give for Si 2p, which we take for the doublet's centre). ", "known_errors": "Our lab check was on OH, water and small molecules on oxides, half of them on TiO₂. r²SCAN missed 14 measured shifts between two lines of one element in one sample by 0.30 eV on average, or 11% of their mean size (HSE06 by 0.31 eV and PBEsol by 0.29 eV), and by 1.1 at most, and had the right sign in 14 of the 14 of 0.2 eV or more. It missed 4 distances between lines of unlike elements by 0.34 eV on average, or 0.16% (HSE06 by 0.26 eV and PBEsol by 0.53 eV), and by 0.5 at most. That met our own marks. It had no case like this one, with such a species on this sort of substrate, so these values' errors may be larger. A transition metal's own line in a compound is less sure: r²SCAN missed 6 measured shifts of Ti, Cr, Fe and Co between gases by 0.45 eV on average, or 18% (HSE06 by 0.30 eV). The scale of Hf is set in a metallic crystal, and carries over to other materials less well. On such scales r²SCAN's binding energies of gases were off from measurements by -0.1 to +0.1 eV for Sn, -1.2 to -0.3 eV for Ti, -1.1 to -0.3 eV for Cr, +0.3 to +0.4 eV for Fe and +0.2 to +0.9 eV for Co (at most 0.3%), and no other element was tested. A distance between such a line and another element's has that error too, and shifts between like compounds should be surer. On the molecules by which we chose the PAW files, r²SCAN's shifts differed on average from those of all-electron PySCF, whose whole core relaxes, by 0.04 eV for Hf (2%; 3 molecules; 0.25 eV in the final-state part alone), 0.04 eV for N (1%; 8 molecules; 0.02 eV in the final-state part alone), 0.05 eV for C (1%; 10 molecules; 0.03 eV in the final-state part alone), 0.03 eV for O (2%; 8 molecules; 0.05 eV in the final-state part alone) and 0.18 eV for Si (7%; 6 molecules; 0.11 eV in the final-state part alone). In tests on a few insulators and semiconductors, a line moved by 0.03 eV on average and 0.16 at most with the holes twice as far apart, at the same coverage (21 holes, in PBEsol); by 0.03 eV on average and 0.10 at most with a thicker slab (9 holes, in PBEsol); by 0.01 eV on average and 0.08 at most with a finer k-mesh (15 holes, in PBEsol); by 0.03 eV on average and 0.13 at most with a cutoff of 600 eV and exact projectors (9 holes, in r²SCAN). Between our thin slabs of one compound, the distance of the substrate's own lines from each other varies by up to about 0.4 eV (0.7 in SrTiO₃). No shift of a surface species from a free molecule was checked against measurements, and such a one also has the error of the face's vacuum level. The lines are for this coverage, and include the field of the species in the other cells. In three PBEsol tests outside metals, a quarter of the coverage moved a line by 0.14 to 0.37 eV, or 14 to 27% of the species' change to the vacuum level. A line also depends on its structure: bonds 0.02 Å shorter moved one molecule's Hf 4f by 0.22 eV.", "substrate": {"about": "Its own lines are of a hole on one atom near the clean slab's middle, which is only 4 Å under its outermost atoms, moved by their initial-state shifts to the mean of that element's atoms there.", "binding_energy_eV": {"Si 2p3/2": {"r²SCAN": 107.09, "HSE06": 107.14, "PBEsol": 106.93}, "N 1s": {"r²SCAN": 402.82, "HSE06": 402.9, "PBEsol": 402.92}}, "standard_deviation_of_those_atoms'_levels_in_r²SCAN_eV": {"Si": 0.03, "N": 0.1}, "electronic_permittivity_in_the_slab's_middle_in_r²SCAN": 4.1, "change_of_the_vacuum_level_from_the_clean_face's_in_r²SCAN_eV": -1.01}, "lines": [{"line": "Hf 4f7/2", "atom": "Hf1", "which_is": "Hf in C12H33HfN4, bonded to 4 N, and to O of the surface", "atoms_like_it_with_itself": 1, "bond_lengths_ang": {"N": [2.02, 2.09, 2.1, 2.4], "surface O": [2.17]}, "height_over_the_clean_face's_outermost_heavy_atom_ang": 2.2, "binding_energy_eV": {"r²SCAN": 21.37, "HSE06": 21.39, "PBEsol": 21.03}, "shifts": [{"from": "free Hf(NEtMe)4's Hf bonded to 4 N", "eV": {"r²SCAN": 1.23, "HSE06": 1.27, "PBEsol": 1.17}, "initial-state_part_in_r²SCAN_eV": 2.02, "final-state_part_in_r²SCAN_eV": -0.79}], "in_r²SCAN": {"bader_charge_without_and_with_the_hole_e": [2.42, 2.41], "species'_gain_of_bader_electrons_with_the_hole": 0.17, "correction_for_the_hole's_images_already_included_eV": 2.54}}, {"line": "N 1s", "atom": "N2", "which_is": "N in C12H33HfN4, bonded to H, 2 C and Hf", "atoms_like_it_with_itself": 1, "bond_lengths_ang": {"H": [1.02], "C": [1.48, 1.49], "Hf": [2.4]}, "height_over_the_clean_face's_outermost_heavy_atom_ang": 1.8, "binding_energy_eV": {"r²SCAN": 405.52, "HSE06": 405.61, "PBEsol": 405.54}, "shifts": [{"from": "the substrate's own line", "eV": {"r²SCAN": 2.69, "HSE06": 2.7, "PBEsol": 2.62}, "initial-state_part_in_r²SCAN_eV": 1.97, "final-state_part_in_r²SCAN_eV": 0.72}, {"from": "free Hf(NEtMe)4's N bonded to 2 C and Hf", "eV": {"r²SCAN": 2.76, "HSE06": 2.79, "PBEsol": 2.6}, "initial-state_part_in_r²SCAN_eV": 3.09, "final-state_part_in_r²SCAN_eV": -0.33}], "in_r²SCAN": {"bader_charge_without_and_with_the_hole_e": [-1.2, -1.21], "species'_gain_of_bader_electrons_with_the_hole": 0.09, "correction_for_the_hole's_images_already_included_eV": 2.46}}, {"line": "C 1s", "atom": "C3", "which_is": "C in C12H33HfN4, bonded to 3 H and N", "atoms_like_it_with_itself": 3, "bond_lengths_ang": {"H": [1.09, 1.1, 1.1], "N": [1.45]}, "height_over_the_clean_face's_outermost_heavy_atom_ang": 5.1, "binding_energy_eV": {"r²SCAN": 290.9, "HSE06": 290.92, "PBEsol": 290.88}, "shifts": [{"from": "free Hf(NEtMe)4's C bonded to 3 H and N (the mean of 4 such atoms, at 290.79 eV in r²SCAN, which lie from 290.73 to 290.92)", "eV": {"r²SCAN": 0.11, "HSE06": 0.11, "PBEsol": 0.12}, "initial-state_part_in_r²SCAN_eV": 0.84, "final-state_part_in_r²SCAN_eV": -0.73}], "in_r²SCAN": {"bader_charge_without_and_with_the_hole_e": [0.34, -0.76], "species'_gain_of_bader_electrons_with_the_hole": 0.1, "range_of_the_like_atoms'_initial-state_shifts_from_this_one_eV": [-0.19, 0.32], "correction_for_the_hole's_images_already_included_eV": 2.73}}, {"line": "C 1s", "atom": "C4", "which_is": "C in C12H33HfN4, bonded to 3 H and N", "atoms_like_it_with_itself": 1, "bond_lengths_ang": {"H": [1.09, 1.09, 1.09], "N": [1.48]}, "height_over_the_clean_face's_outermost_heavy_atom_ang": 1.9, "binding_energy_eV": {"r²SCAN": 291.68, "HSE06": 291.73, "PBEsol": 291.58}, "shifts": [{"from": "free Hf(NEtMe)4's C bonded to 3 H and N (the mean of 4 such atoms, at 290.79 eV in r²SCAN, which lie from 290.73 to 290.92)", "eV": {"r²SCAN": 0.9, "HSE06": 0.92, "PBEsol": 0.82}, "initial-state_part_in_r²SCAN_eV": 1.68, "final-state_part_in_r²SCAN_eV": -0.78}], "in_r²SCAN": {"bader_charge_without_and_with_the_hole_e": [0.28, -0.8], "species'_gain_of_bader_electrons_with_the_hole": 0.07, "correction_for_the_hole's_images_already_included_eV": 2.46}}, {"line": "N 1s", "atom": "N5", "which_is": "N in C12H33HfN4, bonded to 2 C and Hf", "atoms_like_it_with_itself": 3, "bond_lengths_ang": {"C": [1.45, 1.46], "Hf": [2.02]}, "height_over_the_clean_face's_outermost_heavy_atom_ang": 2.8, "binding_energy_eV": {"r²SCAN": 403.12, "HSE06": 403.17, "PBEsol": 403.29}, "shifts": [{"from": "the substrate's own line", "eV": {"r²SCAN": 0.3, "HSE06": 0.27, "PBEsol": 0.38}, "initial-state_part_in_r²SCAN_eV": 0.1, "final-state_part_in_r²SCAN_eV": 0.2}, {"from": "free Hf(NEtMe)4's N bonded to 2 C and Hf", "eV": {"r²SCAN": 0.37, "HSE06": 0.36, "PBEsol": 0.36}, "initial-state_part_in_r²SCAN_eV": 1.21, "final-state_part_in_r²SCAN_eV": -0.84}], "in_r²SCAN": {"bader_charge_without_and_with_the_hole_e": [-1.28, -1.2], "species'_gain_of_bader_electrons_with_the_hole": 0.1, "range_of_the_like_atoms'_initial-state_shifts_from_this_one_eV": [-0.31, 0.29], "correction_for_the_hole's_images_already_included_eV": 2.55}}, {"line": "C 1s", "atom": "C6", "which_is": "C in C12H33HfN4, bonded to 2 H, N and C", "atoms_like_it_with_itself": 4, "bond_lengths_ang": {"H": [1.09, 1.1], "N": [1.46], "C": [1.53]}, "height_over_the_clean_face's_outermost_heavy_atom_ang": 4.0, "binding_energy_eV": {"r²SCAN": 290.99, "HSE06": 291.03, "PBEsol": 291.0}, "shifts": [{"from": "free Hf(NEtMe)4's C bonded to 2 H, N and C", "eV": {"r²SCAN": 0.18, "HSE06": 0.17, "PBEsol": 0.16}, "initial-state_part_in_r²SCAN_eV": 0.98, "final-state_part_in_r²SCAN_eV": -0.8}], "in_r²SCAN": {"bader_charge_without_and_with_the_hole_e": [0.36, -0.74], "species'_gain_of_bader_electrons_with_the_hole": 0.08, "range_of_the_like_atoms'_initial-state_shifts_from_this_one_eV": [-0.03, 0.37], "correction_for_the_hole's_images_already_included_eV": 2.65}}, {"line": "C 1s", "atom": "C7", "which_is": "C in C12H33HfN4, bonded to 3 H and C", "atoms_like_it_with_itself": 4, "bond_lengths_ang": {"H": [1.09, 1.09, 1.09], "C": [1.53]}, "height_over_the_clean_face's_outermost_heavy_atom_ang": 5.9, "binding_energy_eV": {"r²SCAN": 290.4, "HSE06": 290.43, "PBEsol": 290.42}, "shifts": [{"from": "free Hf(NEtMe)4's C bonded to 3 H and C", "eV": {"r²SCAN": 0.3, "HSE06": 0.31, "PBEsol": 0.31}, "initial-state_part_in_r²SCAN_eV": 1.01, "final-state_part_in_r²SCAN_eV": -0.71}], "in_r²SCAN": {"bader_charge_without_and_with_the_hole_e": [0.02, -1.08], "species'_gain_of_bader_electrons_with_the_hole": 0.09, "range_of_the_like_atoms'_initial-state_shifts_from_this_one_eV": [-0.07, 0.09], "correction_for_the_hole's_images_already_included_eV": 2.83}}, {"line": "O 1s", "atom": "O8", "which_is": "surface O bonded to Si, and to Hf of the species", "atoms_like_it_with_itself": 1, "bond_lengths_ang": {"Si": [1.62], "species Hf": [2.17]}, "hydrogen_bonds": ["accepted from N, 1.85 Å from the H"], "height_over_the_clean_face's_outermost_heavy_atom_ang": 0.1, "binding_energy_eV": {"r²SCAN": 536.07, "HSE06": 536.05, "PBEsol": 536.14}, "in_r²SCAN": {"bader_charge_without_and_with_the_hole_e": [-1.53, -0.89], "correction_for_the_hole's_images_already_included_eV": 2.31}}], "agreement_of_the_functionals": {"shifts_whose_sign_they_agree_on": 9, "shifts_whose_sign_they_disagree_on": 0, "their_mean_span": "0.07 eV, or 7% of the shifts' mean size"}, "clean_face's_top_atoms'_binding_energies_in_r²SCAN_eV": ["O bonded to H and Si, 0.0 Å deep: 537.84", "N bonded to H and 2 Si, 1.4 Å deep: 403.61", "N bonded to 3 Si, 1.2 Å deep: 402.98", "N bonded to 3 Si, 2.8 Å deep: 403.04"], "structure": {"about": "In Å, with z along the outward normal. The atoms with lines are numbered, and the rest of the species and the slab's nearest atoms follow.", "cell_ang": [[13.158, 0.0, 0.0], [-6.579, 11.395, 0.0], [0.0, 0.0, 26.0]], "atoms": ["Hf1 0.00 0.00 0.00", "N2 1.73 -1.61 -0.39", "C3 1.20 -0.23 2.85", "C4 2.95 -0.77 -0.30", "N5 0.51 1.85 0.61", "C6 -0.08 2.53 1.77", "C7 -1.56 -1.24 3.73", "O8 0.49 0.36 -2.08", "H 1.72 -1.99 -1.35", "C 0.91 3.23 2.70", "C 1.45 2.69 -0.10", "H 1.71 2.57 3.03", "H 1.37 4.10 2.22", "H 0.38 3.58 3.59", "H -0.80 3.28 1.43", "H -0.65 1.79 2.34", "H 1.80 2.19 -0.99", "H 0.99 3.64 -0.42", "H 2.33 2.93 0.51", "C -0.61 -1.75 2.65", "N 0.13 -0.69 1.97", "H -2.31 -0.58 3.30", "H -1.04 -0.69 4.51", "H -2.08 -2.08 4.21", "H 0.10 -2.46 3.11", "H -1.19 -2.32 1.93", "H 0.82 0.25 3.76", "H 1.82 0.51 2.34", "H 1.84 -1.06 3.18", "C -2.86 2.27 -0.12", "C -2.95 0.89 0.51", "N -2.10 -0.11 -0.15", "C -2.64 -1.46 0.08", "H -3.38 2.30 -1.08", "H -1.83 2.57 -0.29", "H -3.32 3.02 0.53", "H -2.70 0.95 1.58", "H -3.99 0.54 0.46", "H -1.92 -2.23 -0.21", "H -3.55 -1.62 -0.52", "H -2.91 -1.61 1.13", "C 0.83 -3.84 0.28", "C 1.89 -2.79 0.50", "H 0.94 -4.64 1.01", "H 0.90 -4.27 -0.72", "H -0.18 -3.43 0.39", "H 2.88 -3.23 0.32", "H 1.86 -2.41 1.52", "H 3.84 -1.33 -0.60", "H 3.08 -0.45 0.73", "H 2.85 0.10 -0.93", "Si 0.11 1.21 -3.42", "H -2.90 0.07 -1.64", "H 0.58 -1.33 -2.82", "H 2.65 0.83 -2.94", "H -2.03 1.83 -2.76", "H -2.02 -2.79 -2.43", "O 3.03 -3.73 -2.19", "O -1.24 -3.36 -2.22", "H 4.60 0.99 -2.36", "N 0.73 -2.01 -3.57", "O -3.71 0.18 -2.24", "O 3.00 3.94 -2.24", "H 4.70 -1.61 -2.91", "H -5.02 1.66 -2.90", "O -1.22 4.20 -2.18", "N 0.79 2.81 -3.35", "N 0.79 -4.75 -3.36", "H 3.93 -3.38 -2.37", "Si 2.48 3.05 -3.52", "H -3.92 -2.95 -2.91", "N -1.57 1.45 -3.58", "O 5.34 0.37 -2.21", "N 0.57 0.42 -4.93", "N 3.16 1.46 -3.55"]}, "run_times": ["the ground state of a slab in VASP, in PBEsol and then r²SCAN and then HSE06, with its answer to a field (199 atoms): 2,667 s on 16 vCPUs (AMD EPYC).", "a core hole of a slab in VASP, in PBEsol and then r²SCAN and then HSE06, 8 runs (199 atoms): 1,163 to 2,018 s each on 16 vCPUs (AMD EPYC, Intel Xeon)."]}